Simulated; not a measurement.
{"formula": "Sb(SO4)F3", "space_group": "P2_12_12_1", "property": "Mössbauer parameters", "of": {"nucleus": "121Sb"}, "method": {"name": "r²SCAN+rVV10", "program": "dft", "known_error": "In our tests its isomer shifts missed 16 measured ones by 0.5 mm/s on average, and its quadrupole couplings missed 83 measured ones of various elements, three of them Sb's, by 10% in the median."}, "notes": ["The parameters are for atoms at rest. Velocities are for the γ ray of 37.13 keV. The coupling is eQVzz, for the ground level's tabulated quadrupole moment Q of −543 mb (Stone, IAEA, INDC(NDS)-0833, 2021).", "The isomer shift is against InSb, from the density at the nucleus by a straight line that is fitted to the measured shifts of 16 sites. In our tests that line put InSb itself at +0.47 mm/s, and not at zero. How well it ranks similar crystals hasn't been tested.", "Spin–orbit coupling is left out, which can move the gradients at and beside Sb. In our tests it moved some heavy elements' by next to nothing, and Bi's in Bi₂Se₃ by over half.", "Where the asymmetry is near 1, the signs and Vzz's axis say little.", "The remaining notes are on the crystal's structure and ground state.", "The gap in r²SCAN+rVV10 is typically 20 to 30% too narrow, by our tests."], "caution": "The crystal's structure or ground state is in some doubt; see the notes after the results.", "values": {"sites": {"Sb": {"isomer_shift_mm_per_s": 9.23, "quadrupole_coupling_mm_per_s": 6.48, "Vzz_1e21_V_per_m2": 14.8, "asymmetry": 0.99}}}, "structure": {"cell": {"a": 5.706, "b": 8.361, "c": 10.012}, "sites": [["Sb", "4a", 0.2206, -0.0131, 0.5708], ["S", "4a", 0.0438, 0.8034, 0.8311], ["O", "4a", 0.1804, 0.2086, 0.6534], ["O", "4a", 0.0385, 0.923, 0.9445], ["O", "4a", 0.0085, 0.401, 0.7924], ["O", "4a", 0.2498, 0.2895, 0.3249], ["F", "4a", 0.0358, 1.04, 0.1906], ["F", "4a", 0.2401, 0.2141, -0.0061], ["F", "4a", 0.0309, 0.535, 1.0399]], "relaxed_in": "r²SCAN+rVV10", "starting_structure": "a calculated one from the Materials Project"}, "ground_state": {"method": "r²SCAN+rVV10", "program": "dft", "energy_above_hull_meV_per_atom": 0, "magnetic_order": "none"}, "notes_on_the_results": {"notes": ["At Sb the asymmetry is so near 1 that the quadrupole coupling and Vzz have no sign.", "By Löwdin's projections, Sb's valence shell holds 0.91 s and 1.54 p electrons, of which the p orbital along the axis of Vzz holds 0.54 electrons, and the two across it 0.50 each on average. These counts move charge from anions to cations, so they compare only between sites with like neighbours, and to about 0.03 electron. In our tests an imbalance of under 0.2 electron followed the gradient poorly. In a few test crystals an s electron was worth about −19 mm/s of shift, and a p electron +1.", "The remaining notes are on the crystal's structure and ground state.", "The crystal's relaxation moved far from the starting structure.", "The crystal's strongest bonds, judged by their lengths, formed chains before its relaxation, and now form a three-dimensional network."]}, "run_times": {"this_property": ["r²SCAN+rVV10 single point with electric field gradients (36 atoms, 90 k-points): 17 s on 16 vCPUs (AMD EPYC).", "r²SCAN+rVV10 single point (36 atoms, 90 k-points): 35 s on 16 vCPUs (AMD EPYC).", "Together these used 14 vCPU-minutes."]}}